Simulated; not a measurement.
{"formula": "NaTlZn2F6", "space_group": "P4/mmm", "property": "band gap", "method": {"name": "HSE06, without phonons or spin–orbit coupling, but for the values that name the coupling", "program": "dft"}, "notes": ["The change that spin–orbit coupling makes to the gap is from HSE06 made self-consistent with it.", "In our tests on five halides of Tl or Pb, HSE06's gap with the coupling was 0.4 to 1.0 eV narrower than the measured one."], "structure": {"cell": {"a": 4.047, "c": 8.088}, "sites": [["Na", "1a", 0, 0, 0], ["Tl", "1b", 0, 0, 0.5], ["Zn", "2h", 0.5, 0.5, 0.2445], ["F", "1c", 0.5, 0.5, 0], ["F", "1d", 0.5, 0.5, 0.5], ["F", "4i", 0, 0.5, 0.2341]], "relaxed_in": "r²SCAN", "starting_structure": "a calculated one, made by putting other elements into a structure from the Materials Project or the Crystallography Open Database and relaxing it with the learned potential PET-OMat"}, "values": {"band_gap_eV": 5.23, "gap_type": "indirect", "valence_top_at": "R", "conduction_bottom_at": "Z", "least_direct_gap_eV": 5.56, "least_direct_gap_at": "X", "band_gap_with_spin_orbit_eV": 5.15, "least_direct_gap_with_spin_orbit_eV": 5.33}, "ground_state": {"method": "r²SCAN", "program": "dft", "energy_above_hull_meV_per_atom": 36, "band_gap_eV": 4.45, "band_gap_with_spin_orbit_eV": 4.37, "magnetic_order": "none"}, "notes_on_the_results": {"on_the_method": {"known_error": "In our tests on ten ionic halides to which it gave 4 to 6 eV, HSE06 was 1.1 to 2.6 eV narrower than the measured band gap."}}, "run_times": {"this_property": ["HSE06 single point with band energies (10 atoms, 75 k-points, bands at 5 k-points): 20 s on 16 vCPUs (Intel Xeon).", "HSE06 single point (10 atoms, 32 k-points): 5 s on 16 vCPUs (Intel Xeon).", "HSE06+SOC single point (10 atoms, 32 k-points): 35 s on 16 vCPUs (Intel Xeon).", "Together these used 16 vCPU-minutes."]}}